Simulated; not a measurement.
{"formula": "Ti4V2O9", "space_group": "Cc", "property": "effective masses", "method": {"name": "r²SCAN+U without spin–orbit coupling or phonons, as the bare bands' conductivity masses, averaged over each edge's carriers at 300 K", "program": "The DFT code and BoltzTraP2 26.3.1"}, "notes": ["A carrier's mass is the harmonic mean over directions.", "The distance to the next band is the least at one k-point, among the states within 0.1 eV of the edge.", "A density-of-states mass is that of one band with both spins which would hold as many carriers.", "The moments are held in their order, which a real crystal may have lost at 300 K. Another order, even of nearly the same energy, can halve or double a heavy mass.", "These masses can depend strongly on the U, and with the same U two codes differed by a quarter in one of our tests. Real carriers in such a crystal may hop as small polarons, which are left out.", "Coordinates of k are in the reciprocal axes of the conventional cell.", "The remaining notes are on the crystal's structure and ground state.", "In our tests on oxides, the gap in r²SCAN with a U missed measured ones by 0.5 eV on average, and was about as often too wide as too narrow.", "r²SCAN+U can choose the wrong magnetic order, or give one to a crystal that really has none.", "With a U, an order of the d orbitals can distort a crystal far more than it really does."], "caution": "Some of these results are doubtful; see the notes after them.", "values": {"electron_mass_mₑ": 12, "electron_masses_by_direction_mₑ": {"at 2° from the normal to the bc plane": 9.0, "at 2° from c": 14, "along b": 14}, "electron_density_of_states_mass_mₑ": 13, "effective_density_of_conduction_states_at_300_K_per_cm3": 1.2e+21, "conduction_bottom_at": "near k = (0.5, 0.36, −0.42)", "distance_to_the_next_conduction_band_of_its_spin_eV": 0.0, "distance_to_the_conduction_bottom_of_the_other_spin_eV": 0.01, "hole_mass_mₑ": 8.9, "hole_masses_by_direction_mₑ": {"at 2° from the normal to the bc plane": 4.7, "along b": 15, "at 2° from c": 17}, "hole_density_of_states_mass_mₑ": 4.7, "effective_density_of_valence_states_at_300_K_per_cm3": 2.5e+20, "valence_top_at": "Γ", "distance_to_the_next_valence_band_of_its_spin_eV": 0.0, "distance_to_the_valence_top_of_the_other_spin_eV": 0.08}, "structure": {"cell": {"a": 8.86, "b": 5.098, "c": 14.025, "beta": 90.98}, "sites": [["Ti", "4a", 0, 0.0045, 0], ["Ti", "4a", 0.0039, 0.0069, 0.2951], ["Ti", "4a", 0.3261, 0.0074, 0.3359], ["Ti", "4a", 0.3342, 0.0132, 0.134], ["V", "4a", 0.1634, 0.4968, 0.4678], ["V", "4a", 0.1641, 0.491, 0.6609], ["O", "4a", 0.006, 0.3355, 0.0632], ["O", "4a", 0.1443, 0.1425, 0.8996], ["O", "4a", 0.1612, 0.1742, 0.5638], ["O", "4a", 0.1708, 0.1489, 0.232], ["O", "4a", 0.3285, 0.3503, 0.0659], ["O", "4a", 0.34, 0.2918, 0.7347], ["O", "4a", 0.3483, 0.3427, 0.3963], ["O", "4a", 0.4848, 0.1752, 0.236], ["O", "4a", 0.4918, 0.2101, 0.898]], "relaxed_in": "r²SCAN+U (U = 1.4 eV on Ti and 1 eV on V)", "starting_structure": "a calculated one from the Alexandria database"}, "ground_state": {"method": "r²SCAN+U", "program": "dft", "energy_above_hull_meV_per_atom": 10, "magnetic_order": "ferrimagnetic"}, "notes_on_the_results": {"notes": ["The gap of these bands, 0.85 eV, is well under HSE06's, 1.53, but HSE06 can overstate the gaps of such compounds, so either may be the nearer.", "The remaining notes are on the crystal's structure and ground state.", "The crystal's relaxation began in space group P-3c1 with 30 atoms in the primitive cell, and didn't keep that symmetry."], "on_the_method": {"known_error": "We have no test on magnets or on bands as narrow as its electrons' and holes', whose masses depend strongly on the functional and the U, and whose real carriers often hop as small polarons."}}, "run_times": {"this_property": ["r²SCAN+U single point with band energies, 6 runs (30 atoms, 120 k-points, spin-polarised): from 81 s (bands at 1 k-point) to 8.9 min (bands at 291 k-points) on 16 vCPUs (AMD EPYC), summing to 22 min.", "BoltzTraP2, band interpolation and Boltzmann transport (30 atoms, 29 bands, 328 irreducible k-points): 11 s on 4 vCPUs (Intel Xeon).", "Together these used 6.0 vCPU-hours."]}}